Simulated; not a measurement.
{"formula": "C12H14BrCuN2", "space_group": "P-1", "property": "effective masses", "method": {"name": "r²SCAN+rVV10 without spin–orbit coupling or phonons, as the bare bands' conductivity masses, averaged over each edge's carriers at 300 K", "program": "The DFT code and BoltzTraP2 26.3.1"}, "notes": ["A carrier's mass is the harmonic mean over directions.", "The distance to the next band is the least at one k-point, among the states within 0.1 eV of the edge.", "A density-of-states mass gives the effective density of states at 300 K, and can lie under the conductivity mass where a band isn't parabolic.", "Values are capped at 50 mₑ. A heavier mass is only rough, and the interpolation's noise can make it far too light.", "Coordinates of k are in the reciprocal axes of the conventional cell.", "The remaining notes are on the crystal's structure and ground state.", "r²SCAN binds monovalent Cu in halides too weakly against divalent Cu and the metal, by 0.3 to 0.5 eV for each Cu atom in our tests against measurement. So it makes the real CuCl, CuBr and CuI unstable, and halides with less Cu too stable.", "r²SCAN+rVV10 puts Cu's and Ag's filled d levels too high, so such a compound's gap is typically 0.6 to 1.1 eV too narrow, and can close."], "caution": "Some of these results are doubtful; see the notes after them.", "structure": {"cell": {"a": 7.612, "b": 8.824, "c": 9.738, "alpha": 95.81, "beta": 104.34, "gamma": 109.67}, "sites": [["N", "2i", 0.0542, 0.3434, 0.1877], ["N", "2i", 0.314, 0.5804, 0.9599], ["H", "2i", -0.0015, 0.1635, 0.0119], ["H", "2i", 0.0912, 0.5032, 0.3707], ["H", "2i", 0.0663, 0.7174, 0.5063], ["H", "2i", 0.1534, 0.0688, 0.8789], ["H", "2i", 0.1573, 0.1418, 0.6183], ["H", "2i", 0.2114, 0.3425, 0.8448], ["H", "2i", 0.211, 0.0035, 0.5044], ["H", "2i", 0.3787, 0.1092, 0.6756], ["H", "2i", 0.3621, 0.4158, 0.6514], ["H", "2i", 0.4036, 0.3649, 0.4334], ["H", "2i", 0.3131, 0.1559, 0.3423], ["H", "2i", 0.4114, 0.0799, 0.1305], ["H", "2i", 0.4479, 0.7524, 0.538], ["H", "2i", 0.4326, 0.8246, 0.0592], ["Cu", "2i", 0.1721, 0.5178, 0.0965], ["C", "2i", -0.0139, 0.1848, 0.12], ["C", "2i", 0.0346, 0.3741, 0.32], ["C", "2i", 0.0528, 0.7486, 0.613], ["C", "2i", 0.1015, 0.9438, 0.8192], ["C", "2i", 0.1245, 0.9128, 0.6827], ["C", "2i", 0.2226, 0.0489, 0.6159], ["C", "2i", 0.2981, 0.469, 0.8478], ["C", "2i", 0.3805, 0.5116, 0.7389], ["C", "2i", 0.4212, 0.7388, 0.9663], ["C", "2i", 0.4408, 0.2704, 0.3802], ["C", "2i", 0.4833, 0.6762, 0.7411], ["C", "2i", 0.4934, 0.2095, 0.1391], ["Br", "2i", 0.2099, 0.7805, 0.252]], "relaxed_in": "r²SCAN+rVV10", "starting_structure": "a measured one from the Crystallography Open Database"}, "values": {"electron_mass_mₑ": 3.9, "electron_masses_by_direction_mₑ": {"at 22° from [11−1]": 2.6, "at 19° from [1−10]": 4.4, "at 12° from [101]": 6.8}, "electron_density_of_states_mass_mₑ": 4.6, "effective_density_of_conduction_states_at_300_K_per_cm3": 2.5e+20, "conduction_bottom_at": "zone-boundary point k = (0, 0.5, −0.5)", "distance_to_the_next_conduction_band_eV": 0.23, "hole_mass_mₑ": "over 50", "hole_masses_by_direction_mₑ": {"at 16° from [10−1]": 33, "at 16° from b": "over 50", "at 12° from [111]": "over 50"}, "hole_density_of_states_mass_mₑ": 20, "effective_density_of_valence_states_at_300_K_per_cm3": 2.2e+21, "valence_top_at": "zone-boundary point k = (0, 0.5, −0.5)", "distance_to_the_next_valence_band_eV": 0.0}, "ground_state": {"method": "r²SCAN+rVV10", "program": "dft", "energy_above_hull_meV_per_atom": 162, "magnetic_order": "none"}, "notes_on_the_results": {"notes": ["Holes, whose edge lies at the zone-boundary point k = (0, 0.5, −0.5): 33.1 mₑ at 16° from [10−1], 79 at 16° from b and 130 at 12° from [111], with a harmonic mean of 59. Their density-of-states mass, with all bands and valleys, is 19.5 mₑ. At the edge's own wavevector, the next band lies 0.06 eV lower. Among the states within 0.1 eV of the edge, that vertical distance falls to zero.", "The gap of these bands, 1.74 eV, is well under HSE06's with spin–orbit coupling, 2.93, so their edges may be other states than the real ones, or have other shapes.", "The remaining notes are on the crystal's structure and ground state.", "Its volume ends 8% smaller than in the measured structure from which it began. The calculation leaves out thermal and zero-point expansion."], "on_the_method": {"known_error": "We have no test on crystals of molecules or on bands as narrow as its electrons' and holes', whose masses depend strongly on the functional, and whose real carriers often hop as small polarons."}}, "run_times": {"this_property": ["r²SCAN+rVV10 single point with band energies, 6 runs (60 atoms, 18 k-points): from 5 s (bands at 2 k-points) to 66 s (bands at 320 k-points) on 16 vCPUs, summing to 3.2 min.", "BoltzTraP2, band interpolation and Boltzmann transport (60 atoms, 6 bands, 319 irreducible k-points): 4 s on 4 vCPUs (AMD EPYC).", "Together these used 52 vCPU-minutes."]}}